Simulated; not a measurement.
{"formula": "AgRhF4", "space_group": "Cmmm", "property": "elastic stiffness", "method": {"name": "r²SCAN, from the stresses under small strains with the atoms relaxed, at 0 K", "program": "dft", "known_error": "In our tests of r²SCAN on semiconductors and insulators without moments, the bulk modulus was typically 6% from the measured one (167 crystals), and the shear modulus 4%, mostly too high (57)."}, "notes": ["The remaining notes are on the crystal's structure and ground state.", "r²SCAN puts Cu's and Ag's filled d levels too high, so such a compound's gap is typically 1 to 2 eV too narrow, and can close."], "caution": "Some of these results are doubtful; see the notes after them.", "structure": {"cell": {"a": 7.465, "b": 7.607, "c": 3.11}, "sites": [["Ag", "2a", 0, 0, 0], ["Rh", "2c", 0.5, 0, 0.5], ["F", "4h", 0.2357, 0, 0.5], ["F", "4i", 0, 0.3319, 0]], "relaxed_in": "r²SCAN", "starting_structure": "a calculated one, made by putting other elements into a structure from the Materials Project or the Crystallography Open Database and relaxing it with the learned potential PET-OMat"}, "values": {"bulk_modulus_GPa": null, "shear_modulus_GPa": null, "young_modulus_GPa": null, "poisson_ratio": null, "elastically_stable": null, "elastic_constants_GPa": null, "density_g_per_cm3": 5.39}, "ground_state": {"method": "r²SCAN", "program": "dft", "energy_above_hull_meV_per_atom": 54, "magnetic_order": "none"}, "notes_on_the_results": {"notes": ["A strain of about 1% moves atoms by up to 0.19 Å, too far for the stresses to be taken as linear in it, so there are no reliable elastic constants. The crystal is very soft along that motion, or unstable. Atoms of the site F1, counting that element's sites in the structure's order, move furthest, one of them roughly along b, under the strain ε₃ = −1%, ε₆ = +1.5% (x along a and y in the plane of a and b).", "A linear fit to the stresses all the same gives, in GPa, C₁₁ = 187, C₁₂ = 21.7, C₁₃ = 48.4, C₂₂ = 57.4, C₂₃ = 26.3, C₃₃ = 122, C₄₄ = 1.3, C₅₅ = 16.7, C₆₆ = −2.7 (atoms relaxed under strains of about 1%, x along a and y in the plane of a and b). By those the crystal would be mechanically unstable, but such a fit can't show that it is. These numbers may be far off, and don't count as results.", "The remaining notes are on the crystal's structure and ground state.", "Another structure of this formula, one built by analogy with a form of LiCoF₄, in space group P2_1/c, lies 49 meV per atom below the crystal."]}, "run_times": {"this_property": ["r²SCAN relaxation in a fixed cell for the elastic constants, 6 runs (6 atoms, 192 k-points): from 13 s (3 steps) to 40 s (8 steps) on 4 vCPUs, summing to 2.0 min."]}}